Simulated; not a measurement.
{"formula": "C7H3F3O2", "space_group": "P2_1/c", "property": "refractive index and optical absorption", "method": {"name": "r²SCAN+rVV10 by independent particles, moved to HSE06's gap, without excitons, local fields, phonons or spin–orbit coupling", "program": "dft", "known_error": "In our tests on three crystals of molecules or rare-gas atoms the refractive index was 6 to 9% too high, partly because their relaxed cells are denser than the measured ones."}, "notes": ["Local fields, which are strong in a molecule or a molecular ion, would lower the index most along its bonds, and can halve the birefringence, though they hardly changed a carbonate's.", "The onsets rest on HSE06's gap, which is too narrow in such crystals, and leave out excitons, which lower a real edge and so take back much of that error, or reverse it. In our two tests, that gap lay 0.3 and 0.4 eV above the measured edge of absorption.", "Coordinates of k are in the reciprocal axes of the conventional cell.", "The remaining notes are on the crystal's structure and ground state.", "In a crystal of molecules, the gap in r²SCAN+rVV10 was typically 35 to 45% narrower than by G₀W₀ in our tests."], "values": {"refractive_index_at_long_wavelengths": 1.75, "electronic_permittivity": 3.05, "refractive_index_at_589_nm": 1.79, "refractive_index_at_589_nm_by_polarisation": {"at 42° from a": 1.61, "along b": 1.74, "at 35° from c": 2.01}, "birefringence_at_long_wavelengths": 0.345, "birefringence_at_589_nm": 0.394, "abbe_number": 20, "onset_of_direct_absorption_at_1_per_μm_eV": 4.52, "onset_above_band_gap_eV": 0.05, "onset_of_direct_absorption_at_10_per_μm_eV": 4.58, "direct_absorption_at_589_nm_per_μm": 0, "efficiency_of_an_ideal_solar_cell_0.5_μm_thick_by_direct_absorption_percent": 0.0}, "structure": {"cell": {"a": 5.024, "b": 5.061, "c": 23.856, "beta": 97.28}, "sites": [["C", "4e", 0.0702, 0.063, 0.1442], ["C", "4e", 0.0727, 0.593, 0.5958], ["C", "4e", 0.1081, 0.1956, 0.412], ["C", "4e", 0.1108, -0.0137, 0.8179], ["C", "4e", 0.2532, 0.548, 0.5527], ["C", "4e", 0.2862, 0.1412, 0.3738], ["C", "4e", 0.2861, 0.198, 0.8269], ["H", "4e", 0.1051, 0.0737, 0.4493], ["H", "4e", 0.4264, 0.5212, 0.8801], ["H", "4e", 0.5278, 0.174, 0.0291], ["O", "4e", 0.2596, 0.7034, 0.5129], ["O", "4e", 0.4018, 0.1652, 0.0592], ["F", "4e", 0.1125, 0.6664, 0.2726], ["F", "4e", 0.2415, 0.261, 0.1572], ["F", "4e", 0.4543, 0.2574, 0.2892]], "relaxed_in": "r²SCAN+rVV10", "starting_structure": "a measured one from the Crystallography Open Database"}, "ground_state": {"method": "r²SCAN+rVV10", "program": "dft", "energy_above_hull_meV_per_atom": 266, "magnetic_order": "none"}, "notes_on_the_results": {"notes": ["Every transition is moved up by 0.83 eV, which makes the least direct gap 4.52 eV, as in HSE06. The band gap in HSE06 is 4.47 eV, and without phonons nothing is absorbed between the two.", "The transition across r²SCAN+rVV10's least direct gap, at a point near k = (0.5, 0.4, 0), is weak: its Kane energy 2|p|²/m is 0.19 eV, as a mean over polarisations. That is summed over the 2 transitions within about 0.03 eV of the lowest. The first transition at that point whose mean Kane energy is 1 eV or more lies 0.12 eV higher. But absorption is strong just above that gap, so the transition across the least direct gap doesn't describe the edge.", "The polarisations' onsets lie close together: their spread, from where one reaches 1 per μm to where all do, is 0.04 eV.", "Up to 12 eV, the mean ε₂, smoothed by 0.1 eV, has 5 peaks, of which the lowest in energy and the most prominent are 5.8 at 5.0 eV, 5.5 at 6.2 eV, 1.3 at 7.6 eV and 1.0 at 9.8 eV.", "The remaining notes are on the crystal's structure and ground state.", "Its volume ends 7% smaller than in the measured structure from which it began. The calculation leaves out thermal and zero-point expansion."]}, "run_times": {"this_property": ["HSE06 single point with band energies (60 atoms, 12 k-points, bands at 7 k-points): 47 s on 16 vCPUs (Intel Xeon).", "r²SCAN+rVV10 single point with independent-particle optics (60 atoms, 30 k-points, 274 bands, k·p interpolation between the k-points): 56 s on 16 vCPUs (Intel Xeon).", "r²SCAN+rVV10 single point with independent-particle optics (60 atoms, 30 k-points, 1 k-point for the optics, 91 empty bands): 35 s on 16 vCPUs (Intel Xeon).", "Together these used 37 vCPU-minutes."]}}